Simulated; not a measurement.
{"formula": "Ti2Mo4In3C3", "space_group": "C2/c", "property": "relaxed structure and formation energy", "method": {"name": "r²SCAN", "program": "dft", "known_error": "On alloys and other crystals with few anions or none in our tests, it missed measured formation enthalpies by 0.05 eV per atom and volumes by 1.5% on average. Its competing phases and elements may have used any of our builds. Put on one zero, their energies agreed within 0.13 meV per atom in nine of ten, but about one magnetic run in fifty ended in another state."}, "notes": ["A learned potential took the relaxation's first steps, and DFT finished it. No distortion of lower symmetry was looked for, except any that an order of spins or orbitals brings, so the crystal may be unstable against one.", "The hull is built from a list of measured and predicted phases of these elements, in the same method. Most of those were relaxed by a learned potential and then loosely by DFT, which in a few left the potential's cell as it was.", "In our tests the cohesive energies of 22 transition metals missed by 0.4 eV per atom on average, and a compound carries its elements' errors in proportion.", "The states at the Fermi level are averaged over about 0.1 eV.", "A label such as Mo1 counts that element's sites, in the structure's order.", "The formation energy is relative to ω-Ti (lower in r²SCAN than its usual form), bcc Mo, tetragonal In and graphite.", "Our list of phases has no other structure of this formula, so none was compared."], "values": {"formation_energy_eV_per_atom": -0.326, "energy_above_hull_meV_per_atom": 73, "cohesive_energy_eV_per_atom": 5.49, "band_gap_eV": 0.0, "states_at_fermi_level_per_eV_per_atom": 0.47, "unenhanced_sommerfeld_coefficient_mJ_per_K2_per_mol_of_atoms": 1.12, "density_g_per_cm3": 8.11, "volume_Å3_per_atom": 14.68, "magnetic_order": "none", "dimensions_of_bonding": 3, "is_polar": false, "nearest_neighbours_Å": {"Mo–C": 2.11, "Ti–C": 2.12, "Ti–In": 2.97}, "neighbours": {"Ti": "3 C (2 at 2.12 and 1 at 2.13 Å), 8 Mo at 2.88 to 3.15 Å, 1 Ti at 2.94 Å and 3 In at 2.97 Å", "Mo1 and Mo2": "3 C at 2.11 to 2.13 Å, 5 Mo at 2.81 to 3.14 Å, 4 Ti at 2.88 to 3.15 Å and 3 In at 2.97 to 2.99 Å", "In1 and In2": "2 Ti at 2.97 Å, 4 Mo at 2.97 to 2.99 Å and 6 In at 3.08 to 3.21 Å [anticuboctahedron]", "C1 and C2": "4 Mo at 2.11 to 2.13 Å and 2 Ti at 2.12 to 2.13 Å [CMo₄Ti₂ octahedron, angles 83 to 96°]"}, "lowest_mixture_of_other_formulas": [{"formula": "Ti2MoC3", "space_group": "P6_3/mmc", "share_of_atoms": 0.5, "formation_energy_eV_per_atom": -0.761, "structure_is_from": "our own calculations"}, {"formula": "MoIn4", "space_group": "Im-3m", "share_of_atoms": 0.312, "formation_energy_eV_per_atom": -0.06, "structure_is_from": "Alexandria"}, {"formula": "Mo", "share_of_atoms": 0.188}], "energy_above_that_mixture_meV_per_atom": 73}, "structure": {"cell": {"a": 9.357, "b": 5.422, "c": 14.234, "beta": 102.69}, "sites": [["Ti", "8f", 0.0568, 0.0843, 0.917], ["Mo", "8f", 0.1096, 0.4187, 0.0779], ["Mo", "8f", 0.2226, 0.4165, 0.4217], ["In", "4e", 0, 0.5742, 0.25], ["In", "8f", 0.1708, 0.0877, 0.2493], ["C", "4c", 0.25, 0.25, 0], ["C", "8f", 0.0816, 0.2435, 0.5002]], "relaxed_in": "r²SCAN", "before_relaxation": {"source": "a calculated one from the Open Quantum Materials Database", "space_group": "C2/c", "cell": {"a": 9.397, "b": 5.44, "c": 14.304, "beta": 102.71}, "sites": [["Ti", "8f", 0.0567, 0.0841, 0.9171], ["Mo", "8f", 0.1097, 0.4177, 0.0782], ["Mo", "8f", 0.223, 0.4164, 0.4216], ["In", "4e", 0, 0.5747, 0.25], ["In", "8f", 0.17, 0.0856, 0.2491], ["C", "4c", 0.25, 0.25, 0], ["C", "8f", 0.082, 0.2454, 0.5002]]}}, "notes_on_the_results": {"notes": ["Through its 3 C, Ti shares edges with 1 Ti and 2 Mo, and corners with 1 Ti (Ti–C–Ti 180°) and 8 Mo. Through its 3 C, each Mo shares edges with 1 Ti and 2 Mo, and corners with 4 Ti and 5 Mo (Mo–C–Mo 94 to 180°). That count leaves out In.", "No lower state came from starting with parallel or opposed spins."]}, "run_times": {"relaxation_and_ground_state": ["The learned potential PET-MAD, first guess at the structure, which DFT may not use (24 atoms): 18 s on 4 vCPUs (AMD EPYC).", "r²SCAN single point, 13 runs: from 11 s (24 atoms, 96 k-points, spin-polarised, light settings) to 60 s (48 atoms, 48 k-points, spin-polarised, light settings) on 16 vCPUs, summing to 6.0 min.", "r²SCAN relaxation (24 atoms, 120 k-points, 5 steps): 21 s on 16 vCPUs (Intel Xeon).", "r²SCAN single point with band energies (24 atoms, 144 k-points, bands at 164 k-points): 24 s on 16 vCPUs (AMD EPYC).", "Together these used 1.8 vCPU-hours."]}}